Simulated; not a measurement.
{"material": "amorphous Al₅₆Ca₂₃La₂₁ oxide", "family": "silicate glasses and oxynitrides", "design": {"base": "Al", "second": "La", "second_percent": 21, "third": "Ca", "third_percent": 23, "fourth": null, "fourth_percent": 0, "nitrogen": 0}, "nominal_atomic_percent": {"Al": 23.48, "Ca": 9.64, "La": 8.81, "O": 58.07}, "method": "One cell of this glass, which learned potentials quenched from the melt and DFT then relaxed. One cell's values scatter about the glass's. Springs kept the hot anions from pairing. So fast a quench leaves more disorder than a real glass has, and the composition may really crystallise or unmix. VASP then calculated the cells in r²SCAN+rVV10 at one k-point, without spin. A cell counts as relaxed if no force is over 0.15 eV/Å. A learned potential proposes how the ions follow a strain or a field, and directions in which it slides are pinned. That can leave one cell's modulus a fifth too high. The moduli are Voigt's averages, an upper bound. Neighbours are counted within 1.32 times the cation's usual distance to its three nearest anions, and their means are over the cations. The mean bond length averages each kind of bond's median. The formation energy is from the elements' crystals and molecules, whose runs had their own cutoff and k-meshes, with no correction. The electrons' responses are plain r²SCAN's. The spectrum is of independent electrons on a finer mesh, with the empty bands raised by HSE06's shift. Tauc's line is fitted where α is 30,000 to 200,000 per cm, and no gap is given where it ends well below the cells' lowest transitions. The index is at 633 nm, from ε∞ in a finite field, with that spectrum's dispersion.", "check_against_measurements": {"summary": "Against measurements on dense films and bulk glasses of oxides and oxynitrides, this method's mean error, and its root-mean-square error in a change, were: density 1% low and 5% (45 cases); Young's modulus 18% low and 21% (29 cases); index 1% high and 3% (34 cases); dielectric constant κ 3% low and 37% (76 cases); Tauc gap 13% low and 23% (31 cases, and 1 with no value). Over amorphous materials of all sorts, they were 1% high and 2% for 50 bond lengths, and 1% high and 13% for 53 coordination numbers. No formation energy or thermal conductivity was compared.", "properties": {"density": {"bar": "met", "least_change_taken_as_resolved": "12%"}, "Young's modulus": {"bar": "missed, with an error in a change of 21% (23% among films), against a bar of 11% and 64% for predicting no change", "least_change_taken_as_resolved": "26%"}, "refractive index": {"bar": "missed, with an error in a change of 4.1% among films, against a bar of 3.5% and 19% for predicting no change", "least_change_taken_as_resolved": "7%"}, "dielectric constant κ": {"bar": "missed, with an error in a change of 37% (45% among films), against a bar of 15% and 90% for predicting no change", "least_change_taken_as_resolved": "45%"}, "Tauc gap": {"bar": "missed, with an error in a change of 23%, against a bar of 9% and 39% for predicting no change", "least_change_taken_as_resolved": "26%"}, "mean bond length": {"bar": "missed, with an error in a change of 2.7% among films, against a bar of 2% and 22% for predicting no change", "least_change_taken_as_resolved": "4%"}, "mean coordination number": {"bar": "missed, with an error in a change of 13% (15% among films), against a bar of 10% and 69% for predicting no change", "least_change_taken_as_resolved": "17%"}}}, "atoms_in_the_cell": {"Al": 24, "Ca": 10, "La": 8, "O": 58}, "density_g_per_cm3": 3.895, "youngs_modulus_gpa": 92.782, "mean_coordination": 5.119, "mean_bond_length_angstrom": 2.144, "formation_energy_ev_per_atom": -3.371, "bulk_modulus_gpa": 81.868, "shear_modulus_gpa": 35.383, "failures": [], "structure_from_the_learned_potential": {"cubic_cell_side_angstrom": 10.973, "positions_angstrom": {"Al": [[9.046, 2.092, 3.546], [7.646, 10.578, 9.38], [8.263, 4.729, 8.166], [3.498, 5.355, 8.809], [2.497, 10.955, 8.506], [0.534, 0.018, 3.777], [2.655, 9.461, 5.721], [0.172, 5.251, 9.272], [0.023, 4.87, 4.015], [2.982, 5.447, 3.369], [8.698, 10.047, 4.01], [5.914, 6.853, 7.612], [8.492, 6.365, 2.48], [4.654, 2.717, 5.835], [1.803, 6.147, 6.275], [8.745, 9.126, 0.962], [1.922, 2.747, 4.478], [4.811, 5.587, 5.538], [4.631, 5.649, 0.548], [10.583, 3.043, 6.91], [2.145, 3.022, 7.991], [0.897, 9.862, 1.0], [6.559, 0.913, 4.627], [3.559, 0.041, 0.326]], "Ca": [[0.472, 7.927, 4.314], [10.43, 10.283, 6.797], [5.446, 10.112, 6.988], [7.961, 4.542, 4.867], [3.673, 0.363, 3.263], [7.91, 7.95, 5.898], [6.719, 0.357, 1.308], [7.729, 1.868, 7.206], [5.171, 8.571, 10.587], [8.825, 7.594, 9.425]], "La": [[0.645, 6.757, 1.145], [1.937, 3.011, 0.646], [10.574, 0.827, 9.752], [2.016, 8.11, 8.997], [5.436, 8.006, 3.29], [5.173, 2.547, 9.432], [8.552, 3.417, 0.256], [5.629, 3.601, 2.559]], "O": [[6.322, 0.434, 8.593], [1.944, 1.549, 8.93], [9.074, 3.996, 6.784], [5.822, 8.338, 8.43], [5.621, 1.272, 6.039], [3.962, 9.508, 4.568], [3.088, 3.812, 9.486], [10.193, 6.07, 3.009], [1.841, 0.34, 0.708], [9.612, 8.994, 5.046], [5.772, 4.072, 5.479], [3.498, 4.787, 1.68], [0.942, 10.092, 8.536], [1.174, 10.256, 5.221], [7.217, 3.474, 8.755], [3.85, 6.462, 10.115], [0.461, 3.732, 8.334], [8.734, 9.708, 8.284], [10.673, 2.522, 0.293], [9.34, 5.094, 9.491], [5.697, 7.143, 5.857], [2.039, 6.868, 3.029], [0.286, 5.803, 5.483], [7.206, 10.262, 4.98], [1.224, 2.851, 6.118], [7.805, 2.138, 4.804], [5.728, 1.19, 3.149], [7.428, 9.425, 10.747], [8.063, 9.777, 2.417], [0.589, 9.62, 2.692], [9.965, 1.457, 7.376], [4.255, 1.667, 0.476], [7.747, 4.771, 2.342], [5.463, 7.028, 1.238], [8.938, 7.366, 1.041], [1.779, 8.54, 0.29], [3.052, 5.368, 5.351], [8.138, 2.044, 2.057], [3.767, 2.845, 7.296], [5.7, 4.236, 0.236], [3.259, 10.329, 7.096], [4.591, 10.06, 1.397], [9.8, 0.507, 3.917], [0.934, 4.967, 10.84], [1.507, 1.401, 3.423], [8.263, 1.044, 10.274], [9.969, 3.471, 4.099], [0.035, 7.059, 9.356], [4.774, 5.744, 3.694], [10.229, 9.827, 0.314], [1.976, 7.906, 6.247], [1.571, 4.187, 3.442], [3.587, 10.263, 9.719], [7.657, 7.05, 3.864], [3.67, 2.599, 4.383], [7.632, 6.324, 7.679], [1.987, 5.8, 8.004], [4.759, 5.551, 7.616]]}}, "structure_relaxed_by_dft": {"cubic_cell_side_angstrom": 10.959, "positions_angstrom": {"Al": [[9.03, 2.091, 3.536], [7.613, 10.574, 9.367], [8.243, 4.729, 8.153], [3.513, 5.342, 8.796], [2.49, 10.953, 8.496], [0.53, 0.021, 3.756], [2.659, 9.455, 5.716], [0.148, 5.235, 9.284], [0.023, 4.868, 4.014], [2.997, 5.432, 3.375], [8.69, 10.02, 4.003], [5.914, 6.853, 7.606], [8.491, 6.368, 2.472], [4.646, 2.708, 5.83], [1.809, 6.138, 6.27], [8.726, 9.118, 0.959], [1.914, 2.74, 4.466], [4.819, 5.574, 5.544], [4.638, 5.629, 0.549], [10.57, 3.048, 6.897], [2.136, 3.028, 7.987], [0.886, 9.863, 0.989], [6.549, 0.899, 4.626], [3.557, 0.031, 0.334]], "Ca": [[0.482, 7.921, 4.319], [10.413, 10.281, 6.781], [5.44, 10.087, 6.968], [7.942, 4.534, 4.854], [3.665, 0.348, 3.258], [7.912, 7.931, 5.887], [6.692, 0.353, 1.305], [7.717, 1.859, 7.191], [5.162, 8.552, 10.582], [8.825, 7.607, 9.412]], "La": [[0.681, 6.764, 1.164], [1.922, 2.991, 0.647], [10.536, 0.823, 9.728], [2.004, 8.096, 8.97], [5.432, 7.998, 3.285], [5.166, 2.516, 9.403], [8.497, 3.417, 0.25], [5.636, 3.567, 2.548]], "O": [[6.286, 0.439, 8.581], [1.931, 1.558, 8.937], [9.061, 3.998, 6.773], [5.81, 8.336, 8.43], [5.609, 1.261, 6.035], [3.978, 9.498, 4.571], [3.087, 3.806, 9.485], [10.188, 6.079, 3.015], [1.841, 0.347, 0.709], [9.612, 8.98, 5.043], [5.773, 4.054, 5.488], [3.509, 4.764, 1.685], [0.937, 10.086, 8.515], [1.181, 10.246, 5.197], [7.191, 3.469, 8.729], [3.862, 6.448, 10.104], [0.459, 3.747, 8.318], [8.724, 9.731, 8.274], [10.641, 2.518, 0.272], [9.309, 5.079, 9.496], [5.697, 7.139, 5.851], [2.062, 6.866, 3.035], [0.29, 5.795, 5.484], [7.205, 10.241, 4.984], [1.222, 2.841, 6.109], [7.791, 2.131, 4.797], [5.711, 1.167, 3.153], [7.41, 9.42, 10.734], [8.038, 9.759, 2.416], [0.573, 9.6, 2.676], [9.951, 1.463, 7.369], [4.277, 1.651, 0.498], [7.754, 4.767, 2.344], [5.466, 7.011, 1.236], [8.94, 7.362, 1.032], [1.78, 8.549, 0.277], [3.059, 5.37, 5.34], [8.083, 2.048, 2.066], [3.753, 2.836, 7.292], [5.716, 4.217, 0.236], [3.257, 10.322, 7.091], [4.579, 10.028, 1.411], [9.781, 0.502, 3.902], [0.923, 4.97, 10.845], [1.502, 1.404, 3.399], [8.218, 1.065, 10.26], [9.959, 3.465, 4.088], [0.026, 7.038, 9.301], [4.792, 5.715, 3.696], [10.204, 9.822, 0.3], [1.981, 7.9, 6.247], [1.571, 4.187, 3.441], [3.584, 10.257, 9.706], [7.655, 7.067, 3.85], [3.664, 2.598, 4.374], [7.631, 6.329, 7.679], [2.014, 5.787, 7.987], [4.77, 5.539, 7.599]]}}, "run_times": ["melt and quench on the learned potential PET-MAD-S 1.6 (with VASP's single points, to correct its pressure), 6 runs (98 to 100 atoms): 5,790 to 6,919 s each on 4 vCPUs (AMD EPYC).", "r²SCAN+rVV10 relaxation in VASP, 6 runs (98 to 100 atoms): 351 to 1,013 s each on 16 vCPUs (AMD EPYC, Intel Xeon).", "r²SCAN response to a field in VASP, 4 runs (98 to 100 atoms): 1,878 to 2,423 s each on 16 vCPUs (AMD EPYC, Intel Xeon).", "r²SCAN+rVV10 force constants in VASP, 4 runs (98 to 100 atoms): 432 to 1,011 s each on 16 vCPUs (AMD EPYC).", "r²SCAN+rVV10 elastic constants in VASP, 6 runs (98 to 100 atoms): 1,017 to 1,258 s each on 16 vCPUs (AMD EPYC, Intel Xeon).", "HSE06 levels in VASP, 4 runs (98 to 100 atoms): 153 to 319 s each on 16 vCPUs (Intel Xeon).", "r²SCAN optical spectrum in VASP, 4 runs (98 to 100 atoms): 769 to 1,324 s each on 16 vCPUs (AMD EPYC)."]}